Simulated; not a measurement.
{"formula": "C12H13ClN2OS", "space_group": "P-1", "property": "spin–orbit splittings at the band edges", "method": {"name": "r²SCAN with spin–orbit coupling", "program": "dft", "known_error": "In our tests on 11 semiconductors with no atom heavier than tellurium, r²SCAN's split-off energies were typically 5% under the measured ones (in Carrier and Wei, arXiv:cond-mat/0403409), while its gaps are usually too narrow, and its spin splittings have had only one test against measurement (Sakano et al., arXiv:1205.3005)."}, "notes": ["The bands, and so the gap, were made self-consistent with spin–orbit coupling, with no atom moved.", "The crystal has an inversion, which with time reversal keeps every level twofold, so no band's spins are split.", "Coordinates of k are in the reciprocal axes of the conventional cell.", "The remaining notes are on the crystal's structure and ground state.", "In a crystal of molecules, the gap in r²SCAN+rVV10 was typically 35 to 45% narrower than by G₀W₀ in our tests."], "structure": {"cell": {"a": 7.151, "b": 9.858, "c": 9.876, "alpha": 66.52, "beta": 68.83, "gamma": 87.48}, "sites": [["C", "2i", 0.0409, 0.4475, 0.2229], ["C", "2i", 0.0467, 0.6444, 0.8192], ["C", "2i", 0.073, 0.5212, 0.6478], ["C", "2i", 0.0832, 0.9214, 0.3434], ["C", "2i", 0.1176, 0.8993, 0.1917], ["C", "2i", 0.2263, 0.0498, 0.0599], ["C", "2i", 0.2492, 0.7028, 0.7354], ["C", "2i", 0.2723, 0.5846, 0.5576], ["C", "2i", 0.2828, 0.0064, 0.3013], ["C", "2i", 0.3388, 0.7868, 0.7988], ["C", "2i", 0.3596, 0.6733, 0.6035], ["C", "2i", 0.4285, 0.2434, 0.061], ["H", "2i", 0.0221, 0.1282, 0.8173], ["H", "2i", 0.0397, 0.334, 0.0773], ["H", "2i", 0.0065, 0.4467, 0.617], ["H", "2i", 0.0393, 0.0095, 0.6379], ["H", "2i", 0.0485, 0.8178, 0.45], ["H", "2i", 0.1196, 0.1271, 0.0277], ["H", "2i", 0.1968, 0.4964, 0.1546], ["H", "2i", 0.2147, 0.8113, 0.1853], ["H", "2i", 0.2762, 0.0709, 0.3702], ["H", "2i", 0.3325, 0.0438, 0.9514], ["H", "2i", 0.3603, 0.5652, 0.4532], ["H", "2i", 0.4008, 0.9329, 0.3107], ["H", "2i", 0.5197, 0.3969, 0.1248], ["O", "2i", 0.282, 0.9027, 0.8071], ["N", "2i", 0.3323, 0.1074, 0.1329], ["N", "2i", 0.4803, 0.7136, 0.8563], ["S", "2i", 0.4375, 0.3666, 0.8812], ["Cl", "2i", 0.3898, 0.2506, 0.5079]], "relaxed_in": "r²SCAN+rVV10", "starting_structure": "a measured one from the Crystallography Open Database"}, "values": {"r²SCAN_gap_without_the_coupling_eV": 3.33, "r²SCAN_gap_with_the_coupling_eV": 3.33, "valence_top_at": "near k = (0, 0.08, −0.08)", "conduction_bottom_at": "zone-boundary point k = (0, 0.5, 0.5)", "valence_spin_splitting_meV": 0, "valence_spin_splitting_coefficient_α_eV_Å": 0, "conduction_spin_splitting_meV": 0, "conduction_spin_splitting_coefficient_α_eV_Å": 0}, "ground_state": {"method": "r²SCAN+rVV10", "program": "dft", "energy_above_hull_meV_per_atom": 217, "magnetic_order": "none"}, "notes_on_the_results": {"notes": ["Without the coupling, neither edge is a threefold level that lies clear of the other bands, so no split-off energy is given.", "The remaining notes are on the crystal's structure and ground state.", "Its volume ends 6% smaller than in the measured structure from which it began. The calculation leaves out thermal and zero-point expansion."]}, "run_times": {"this_property": ["r²SCAN single point, 2 runs (60 atoms): 13 s (24 k-points) and 50 s (80 k-points) on 16 vCPUs (Intel Xeon).", "r²SCAN single point with band energies, 2 runs (60 atoms, 24 k-points): 11 s (bands at 38 k-points) and 58 s (bands at 106 k-points) on 16 vCPUs.", "r²SCAN+SOC single point with band energies (60 atoms, 24 k-points, with a search for the band edges over many further k-points): 22 s on 16 vCPUs (AMD EPYC).", "Together these used 41 vCPU-minutes."]}}